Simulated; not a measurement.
{"formula": "Ti8Ga2C3N3", "space_group": "P-3m1", "property": "relaxed structure and formation energy", "method": {"name": "r²SCAN", "program": "dft", "known_error": "On alloys and other crystals with few anions or none in our tests, it missed measured formation enthalpies by 0.05 eV per atom and volumes by 1.5% on average. Its competing phases and elements may have used any of our builds. Put on one zero, their energies agreed within 0.13 meV per atom in nine of ten, but about one magnetic run in fifty ended in another state."}, "notes": ["A learned potential took the relaxation's first steps, and DFT finished it. No distortion of lower symmetry was looked for, except any that an order of spins or orbitals brings, so the crystal may be unstable against one.", "The hull is built from a list of measured and predicted phases of these elements, in the same method. Most of those were relaxed by a learned potential and then loosely by DFT, which in a few left the potential's cell as it was.", "In our tests the cohesive energies of 22 transition metals missed by 0.4 eV per atom on average, and a compound carries its elements' errors in proportion.", "The states at the Fermi level are averaged over about 0.1 eV.", "A label such as Ti1 counts that element's sites, in the structure's order.", "Our list of phases has no other structure of this formula, so none was compared."], "structure": {"cell": {"a": 3.042, "c": 23.049}, "sites": [["Ti", "2c", 0, 0, 0.1571], ["Ti", "2c", 0, 0, 0.3463], ["Ti", "2d", "1/3", "2/3", 0.0523], ["Ti", "2d", "1/3", "2/3", 0.4463], ["Ga", "2d", "1/3", "2/3", 0.2526], ["C", "1a", 0, 0, 0], ["C", "2d", "1/3", "2/3", 0.8891], ["N", "1b", 0, 0, 0.5], ["N", "2d", "1/3", "2/3", 0.6057]], "relaxed_in": "r²SCAN", "before_relaxation": {"source": "a calculated one from the Open Quantum Materials Database", "space_group": "P-3m1", "cell": {"a": 3.045, "c": 23.13}, "sites": [["Ti", "2c", 0, 0, 0.1567], ["Ti", "2c", 0, 0, 0.3455], ["Ti", "2d", "1/3", "2/3", 0.0522], ["Ti", "2d", "1/3", "2/3", 0.4461], ["Ga", "2d", "1/3", "2/3", 0.2517], ["C", "1a", 0, 0, 0], ["C", "2d", "1/3", "2/3", 0.8899], ["N", "1b", 0, 0, 0.5], ["N", "2d", "1/3", "2/3", 0.6065]]}}, "values": {"formation_energy_eV_per_atom": -1.288, "energy_above_hull_meV_per_atom": 15, "cohesive_energy_eV_per_atom": 6.31, "band_gap_eV": 0.0, "states_at_fermi_level_per_eV_per_atom": 0.34, "unenhanced_sommerfeld_coefficient_mJ_per_K2_per_mol_of_atoms": 0.79, "density_g_per_cm3": 5.4, "volume_Å3_per_atom": 11.54, "magnetic_order": "none", "dimensions_of_bonding": 3, "is_polar": false, "nearest_neighbours_Å": {"Ti–C": 2.05, "Ti–N": 2.07, "Ti–Ga": 2.78}, "neighbours": {"Ti1": "3 C at 2.05 Å, 3 Ga at 2.81 Å and 9 Ti (3 at 2.99 and 6 at 3.04 Å)", "Ti2": "3 N at 2.07 Å, 3 Ga at 2.78 Å and 9 Ti (3 at 2.90 and 6 at 3.04 Å)", "Ti3": "6 C (3 at 2.13 and 3 at 2.22 Å) and 12 Ti (3 at 2.98, 3 at 2.99 and 6 at 3.04 Å) [TiC₆ octahedron]", "Ti4": "6 N (3 at 2.13 and 3 at 2.15 Å) and 12 Ti (3 at 2.90 and 9 at 3.04 Å) [TiN₆ octahedron]", "Ga": "6 Ti (3 at 2.78 and 3 at 2.81 Å) and 6 Ga at 3.04 Å [anticuboctahedron]", "C1 and C2": "6 Ti at 2.05 to 2.22 Å", "N1": "6 Ti at 2.15 Å", "N2": "6 Ti (3 at 2.07 and 3 at 2.13 Å)"}, "lowest_mixture_of_other_formulas": [{"formula": "Ti3GaC2", "space_group": "P6_3/mmc", "share_of_atoms": 0.45, "formation_energy_eV_per_atom": -0.925, "structure_is_by_analogy": true}, {"formula": "GaTi4N3", "space_group": "P6_3/mmc", "share_of_atoms": 0.4, "formation_energy_eV_per_atom": -1.653, "structure_is_by_analogy": true}, {"formula": "Ti2CN", "space_group": "I4_1/amd", "share_of_atoms": 0.15, "formation_energy_eV_per_atom": -1.506, "structure_is_from": "our own calculations"}], "energy_above_that_mixture_meV_per_atom": 15}, "notes_on_the_results": {"notes": ["Through its 0 to 6 C and 0 to 6 N, each Ti shares edges with 3 to 12 Ti, and corners with 6 to 9 Ti (Ti–C/N–Ti 94 to 180°). That count leaves out Ga.", "The formation energy is relative to ω-Ti (lower in r²SCAN than its usual form), α-Ga, graphite and N₂ molecules.", "No lower state came from starting with parallel spins. The first, coarse run had moments, which died in the relaxation."]}, "run_times": {"relaxation_and_ground_state": ["The learned potential PET-MAD, first guess at the structure, which DFT may not use (16 atoms): 12 s on 4 vCPUs (AMD EPYC).", "r²SCAN single point, 4 runs (16 atoms): from 11 s (225 k-points, light settings) to 18 s (64 k-points, spin-polarised) on 4 vCPUs (AMD EPYC), summing to 59 s.", "r²SCAN single point (16 atoms, 576 k-points): 8 s on 16 vCPUs (AMD EPYC).", "r²SCAN relaxation, 2 runs (16 atoms, 288 k-points, spin-polarised, 5 steps): 15 to 17 s each on 16 vCPUs (AMD EPYC).", "r²SCAN single point with band energies (16 atoms, 338 k-points, bands at 167 k-points): 11 s on 16 vCPUs (AMD EPYC).", "Together these used 18 vCPU-minutes."]}}